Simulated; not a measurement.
{"material": "amorphous Si₆₃Ca₁₄Zn₁₂Zr₁₁ oxide", "nominal_atomic_percent": {"Ca": 5.11, "O": 63.5, "Si": 22.99, "Zn": 4.38, "Zr": 4.01}, "how_its_cells_were_made": "The learned potential PET-MAD-S 1.6 cooled 6 melts of about 100 atoms (starting temperature 3500 to 4200 K) at 78 to 92 K/ps, with its pressure corrected to DFT's, to 45% of their starting temperature, and then to 300 K in a few ps. VASP, in r²SCAN+rVV10 without spin, then relaxed each glass's atoms and volume at 0 K. Springs kept the hot anions from pairing. So fast a quench leaves more disorder than a real glass has, and the composition may really crystallise or unmix.", "cell": "Number 2 of 6. One cell's values scatter about the glass's.", "atoms_in_the_cell": {"Ca": 5, "O": 64, "Si": 23, "Zn": 5, "Zr": 4}, "structure": {"method": "A learned potential's quench, last relaxed in r²SCAN+rVV10 by our DFT code.", "cubic_cell_side_angstrom": 11.171, "positions_angstrom": {"Ca": [[11.08, 6.92, 5.72], [7.35, 6.35, 10.95], [3.99, 4.62, 10.85], [8.78, 4.42, 4.69], [7.5, 10.08, 9.63]], "O": [[3.17, 10.05, 8.62], [2.83, 7.36, 8.56], [3.98, 6.08, 6.48], [1.58, 3.06, 6.98], [4.05, 9.27, 5.09], [8.54, 0.03, 4.72], [10.39, 3.31, 10.97], [6.34, 0.45, 8.4], [5.87, 11.08, 4.97], [0.06, 2.07, 1.98], [8.89, 7.37, 6.73], [1.85, 0.18, 0.64], [1.38, 5.68, 7.11], [10.38, 0.18, 0.26], [3.72, 9.2, 0.53], [10.17, 7.4, 8.94], [0.64, 6.47, 1.87], [4.34, 0.43, 1.92], [3.13, 7.53, 3.25], [0.78, 8.11, 10.85], [0.43, 5.61, 10.6], [4.57, 2.9, 3.08], [1.92, 8.06, 5.69], [2.82, 6.54, 0.26], [3.24, 4.62, 8.46], [6.34, 4.96, 6.99], [4.24, 0.42, 10.51], [6.03, 4.96, 9.74], [9.99, 4.5, 2.09], [6.97, 1.31, 3.11], [6.08, 7.58, 1.08], [1.78, 3.42, 10.27], [9.42, 2.46, 4.05], [7.54, 3.1, 8.42], [8.34, 5.53, 8.65], [10.56, 9.21, 5.3], [8.62, 2.42, 1.32], [3.4, 1.92, 8.49], [9.1, 0.7, 9.26], [6.01, 2.35, 1.01], [3.46, 2.62, 0.69], [1.7, 9.79, 3.85], [11.09, 0.36, 4.2], [9.35, 8.87, 10.98], [10.02, 1.35, 6.48], [9.97, 6.33, 3.91], [10.55, 4.57, 6.02], [1.33, 10.78, 6.34], [10.98, 4.06, 8.58], [10.91, 9.93, 9.23], [8.27, 10.26, 7.33], [8.0, 9.21, 2.05], [5.38, 4.99, 4.54], [6.99, 3.95, 2.84], [4.85, 5.24, 1.84], [7.23, 2.0, 5.79], [4.2, 3.45, 6.38], [0.62, 1.14, 9.27], [10.62, 9.38, 2.14], [9.31, 7.0, 1.46], [6.12, 10.18, 0.53], [5.53, 9.35, 2.94], [7.56, 7.89, 9.15], [6.74, 8.64, 5.13]], "Si": [[5.36, 4.35, 3.05], [4.55, 2.02, 1.7], [4.49, 10.61, 0.6], [2.88, 6.06, 7.68], [7.09, 0.9, 4.65], [6.98, 4.59, 8.48], [0.61, 10.23, 5.0], [3.14, 3.2, 7.59], [10.12, 3.04, 1.38], [10.32, 6.07, 2.39], [1.23, 6.65, 0.36], [5.55, 9.54, 4.55], [9.4, 8.66, 1.45], [8.67, 7.1, 8.32], [0.33, 4.07, 10.11], [7.23, 2.5, 2.07], [10.52, 0.26, 9.84], [10.63, 8.54, 9.98], [0.45, 4.3, 7.13], [6.45, 9.02, 1.66], [4.99, 4.86, 6.1], [2.74, 8.55, 4.36], [9.8, 1.19, 4.87]], "Zn": [[4.13, 7.17, 1.69], [2.51, 9.22, 7.12], [3.05, 8.66, 10.0], [0.61, 1.11, 7.31], [4.53, 0.17, 8.52]], "Zr": [[7.92, 1.33, 7.67], [8.54, 9.2, 5.84], [0.36, 0.08, 1.87], [2.43, 1.49, 10.44]]}}, "density": {"method": "The volume that VASP's r²SCAN+rVV10 gave after the learned potential's quench.", "known_error": "It was 4% from the measured density (root mean square) in 45 oxide glasses and dense films.", "g_per_cm3": 3.05}, "thermal_conductivity": {"method": "Calculated by the harmonic theory of Allen and Feldman, in r²SCAN+rVV10 without spin, by our plane-wave PAW DFT code. That relaxed the cell's atoms again at its volume, to 0.003 eV/Å, and found its force constants by perturbation theory, at 500 eV and Γ. They were interpolated to 4×4×4 wavevectors, with the long-ranged forces of the Born charges. A mode's diffusivity sums its couplings to the others by the heat flux, and we gave that sum's delta function a Gaussian's standard deviation of 1.3 meV, which is four spacings of the lower half of the modes. The modes have Bose–Einstein statistics, and the structure is frozen at every temperature. Anharmonicity, the long free paths of sound waves, any electrons' heat and a film's interfaces are left out.", "known_error": "It usually reads low, and it failed its check on films. For about 55 bulk oxide glasses at room temperature, it gave a median 0.8 of the measured value, and 0.65 to 1.1 for eight in ten. About a quarter of those were measured as diffusivities, which we multiplied by our own heat capacities. For 19 oxide and nitride films the median was 0.8 too, but that range was 0.5 to 1.6, and it predicted the changes between one laboratory's films no better than assuming none. In–Zn and In–Ga–Zn oxides read 0.45 to 0.75, and no oxide of Hf or Zr could be checked. Other temperatures are nearly unchecked, and the cold values can be much lower still, as Si₃N₄'s was at 100 K.", "at_300_k_w_per_m_k": 0.73, "along_x_y_and_z_at_300_k_w_per_m_k": [0.748, 0.753, 0.688], "by_temperature_w_per_m_k": {"100 K": 0.393, "150 K": 0.529, "200 K": 0.619, "250 K": 0.682, "300 K": 0.73, "400 K": 0.795, "500 K": 0.835, "600 K": 0.861}}, "dielectric_response": {"method": "Perturbation theory in r²SCAN+rVV10 by our DFT code, on a shifted 2×2×2 mesh, with the ions' part from the harmonic modes at Γ. One soft mode can dominate that part in a cell.", "known_error": "These weren't themselves checked against measurements. In 356 oxide cells both constants were a median 2% above those of a method in VASP, whose static constant erred by about 25% against measured oxides. That one was 1.6 to 1.8 times too high for five of nine films with much La or Zr, and only 0.4 to 0.6 of the four highest measured constants, those of Nb₂O₅, SrTa₂O₆, LaLuO₃ and a bismuth borate.", "electronic_dielectric_constant": 2.66, "static_dielectric_constant": 7.07, "mean_born_charges_e": {"Ca": 2.39, "O": -1.78, "Si": 3.22, "Zn": 2.07, "Zr": 4.45}}, "run_times": ["r²SCAN+rVV10 relaxation, perturbation theory with a field and Allen–Feldman sums in our DFT code (101 atoms): 471 s on 16 vCPUs (AMD EPYC)."]}